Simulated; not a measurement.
{"material": "amorphous Al₅₅Hf₄₅ oxynitride with 20% N", "family": "amorphous high-κ oxides", "design": {"base": "Al", "second": "Hf", "second_percent": 45, "third": null, "third_percent": 0, "fourth": null, "fourth_percent": 0, "nitrogen": 20}, "nominal_atomic_percent": {"Al": 21.42, "Hf": 17.52, "N": 12.21, "O": 48.85}, "method": "The learned potential PET-MAD-S 1.6 cooled 6 melts of about 100 atoms (starting temperature 4000 to 4400 K) at 88 to 96 K/ps, with its pressure corrected to DFT's, to 45% of their starting temperature, and then to 300 K in a few ps. r²SCAN+rVV10 then relaxed each glass's atoms and volume at 0 K. Springs kept the hot anions from pairing. So fast a quench leaves more disorder than a real glass has, and the composition may really crystallise or unmix. VASP then calculated the cells in r²SCAN+rVV10 at one k-point, without spin. A cell counts as relaxed if no force is over 0.15 eV/Å. A learned potential proposes how the ions follow a strain or a field, and directions in which it slides are pinned. That can leave one cell's modulus a fifth too high. The moduli are Voigt's averages, an upper bound. Neighbours are counted within 1.32 times the cation's usual distance to its three nearest anions, and their means are over the cations. The mean bond length averages each kind of bond's median. The formation energy is from the elements' crystals and molecules, whose runs had their own cutoff and k-meshes, with no correction. The electrons' responses are plain r²SCAN's. The spectrum is of independent electrons on a finer mesh, with the empty bands raised by HSE06's shift. Tauc's line is fitted where α is 30,000 to 200,000 per cm, and no gap is given where it ends well below the cells' lowest transitions. The index is at 633 nm, from ε∞ in a finite field, with that spectrum's dispersion.", "check_against_measurements": {"summary": "Against measurements on dense films and bulk glasses of oxides and oxynitrides, this method's mean error, and its root-mean-square error in a change, were: density 1% low and 5% (45 cases); Young's modulus 18% low and 21% (29 cases); index 1% high and 3% (34 cases); dielectric constant κ 3% low and 37% (76 cases); Tauc gap 13% low and 23% (31 cases, and 1 with no value). Over amorphous materials of all sorts, they were 1% high and 2% for 50 bond lengths, and 1% high and 13% for 53 coordination numbers. No formation energy or thermal conductivity was compared.", "properties": {"density": {"bar": "met", "least_change_taken_as_resolved": "12%"}, "Young's modulus": {"bar": "missed, with an error in a change of 21% (23% among films), against a bar of 11% and 64% for predicting no change", "least_change_taken_as_resolved": "26%"}, "refractive index": {"bar": "missed, with an error in a change of 4.1% among films, against a bar of 3.5% and 19% for predicting no change", "least_change_taken_as_resolved": "7%"}, "dielectric constant κ": {"bar": "missed, with an error in a change of 37% (45% among films), against a bar of 15% and 90% for predicting no change", "least_change_taken_as_resolved": "57%"}, "Tauc gap": {"bar": "missed, with an error in a change of 23%, against a bar of 9% and 39% for predicting no change", "least_change_taken_as_resolved": "26%"}, "mean bond length": {"bar": "missed, with an error in a change of 2.7% among films, against a bar of 2% and 22% for predicting no change", "least_change_taken_as_resolved": "4%"}, "mean coordination number": {"bar": "missed, with an error in a change of 13% (15% among films), against a bar of 10% and 69% for predicting no change", "least_change_taken_as_resolved": "17%"}}}, "density_g_per_cm3": {"mean": 6.587, "standard_error": 0.052, "cells": 6}, "youngs_modulus_gpa": {"mean": 162.018, "standard_error": 5.032, "cells": 6}, "refractive_index": {"mean": 2.014, "standard_error": 0.006, "cells": 4}, "static_dielectric_constant": {"mean": 14.366, "standard_error": 0.242, "cells": 4}, "tauc_gap_ev": {"mean": 4.44, "standard_error": 0.1, "cells": 4}, "mean_coordination": {"mean": 5.171, "standard_error": 0.048, "cells": 6}, "mean_bond_length_angstrom": {"mean": 1.982, "standard_error": 0.005, "cells": 6}, "formation_energy_ev_per_atom": {"mean": -3.015, "standard_error": 0.008, "cells": 6}, "reuss_lower_bound_on_youngs_modulus_gpa": 149.646, "neighbours": {"Al": {"N": {"number": 1.093, "median_distance_angstrom": 1.875}, "O": {"number": 3.318, "median_distance_angstrom": 1.817}}, "Hf": {"N": {"number": 1.314, "median_distance_angstrom": 2.125}, "O": {"number": 4.79, "median_distance_angstrom": 2.112}}, "N": {"Al": {"number": 1.932, "median_distance_angstrom": 1.875}, "Hf": {"number": 1.89, "median_distance_angstrom": 2.125}}, "O": {"Al": {"number": 1.456, "median_distance_angstrom": 1.817}, "Hf": {"number": 1.711, "median_distance_angstrom": 2.112}}}, "spectrum": {"note": "Near and below the gap it includes the defect states that so fast a quench leaves.", "photon_energy_ev": [3.4, 3.9, 4.4, 4.9, 5.4, 5.9, 6.4, 6.9, 7.4], "epsilon_2": [0.0, 0.0, 0.034, 0.215, 0.703, 1.422, 2.264, 3.001, 3.54]}, "notes_on_the_results": {"remarks": ["HSE06's highest filled and lowest empty levels at Γ, which may be a defect's, lie 4.32, 4.22, 4.43, 4.51 eV apart in the cells. It puts the six levels on each side of the gap 0.94 eV further apart, on average, than r²SCAN does.", "Tauc's line is fitted to the cells' mean r²SCAN spectrum of independent electrons, raised by that much, where α is 30,000 to 200,000 cm⁻¹. α first reaches 10,000 cm⁻¹ at 4.60 eV and 100,000 cm⁻¹ at 5.55 eV.", "The cells' own indices are 1.997, 2.021, 2.012, 2.024, and those cells' mean density is 6.611 g/cm³."]}, "run_times": ["melt and quench on the learned potential PET-MAD-S 1.6 (with VASP's single points, to correct its pressure), 6 runs (98 to 103 atoms): 3,057 to 12,203 s each on 4 vCPUs (AMD EPYC, Intel Xeon).", "r²SCAN+rVV10 relaxation in VASP, 6 runs (98 to 103 atoms): 220 to 1,729 s each on 16 vCPUs (AMD EPYC, Intel Xeon).", "r²SCAN response to a field in VASP, 4 runs (98 to 100 atoms): 705 to 1,611 s each on 16 vCPUs (AMD EPYC, Intel Xeon).", "r²SCAN+rVV10 force constants in VASP, 4 runs (98 to 100 atoms): 471 to 1,119 s each on 16 vCPUs (AMD EPYC).", "r²SCAN+rVV10 elastic constants in VASP, 6 runs (98 to 103 atoms): 749 to 2,364 s each on 16 vCPUs (AMD EPYC, Intel Xeon).", "HSE06 levels in VASP, 4 runs (98 to 100 atoms): 196 to 283 s each on 16 vCPUs (AMD EPYC, Intel Xeon).", "r²SCAN optical spectrum in VASP, 4 runs (98 to 100 atoms): 471 to 690 s each on 16 vCPUs (AMD EPYC, Intel Xeon)."]}